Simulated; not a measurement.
{"formula": "YAsSe", "space_group": "Pnma", "property": "electric field gradients and quadrupole couplings", "method": {"name": "r²SCAN", "program": "dft", "known_error": "These runs use's own PAW data, which differ from the ground state's."}, "notes": ["The gradients are for atoms at rest. Vzz is the tensor's principal value of largest size. A coupling is the size of eQVzz/h, for the isotope's tabulated quadrupole moment Q (Stone, IAEA, INDC(NDS)-0833, 2021)."], "caution": "Some of these results are doubtful; see the notes after them.", "structure": {"cell": {"a": 17.545, "b": 3.896, "c": 3.943}, "sites": [["Y", "4c", 0.1398, 0.25, 0.2339], ["As", "4c", 0.0019, 0.25, 0.711], ["Se", "4c", 0.3126, 0.25, 0.2363]], "relaxed_in": "r²SCAN", "starting_structure": "a calculated one from the Materials Project"}, "values": {"sites": {"Y": {"Vzz_1e21_V_per_m2": 2.55, "asymmetry": 0.27}, "As": {"Vzz_1e21_V_per_m2": -31.6, "asymmetry": 0.22, "Vzz_axis": "along a", "isotope": "75As", "quadrupole_coupling_size_MHz": 238, "highest_NQR_line_MHz": 120}, "Se": {"Vzz_1e21_V_per_m2": -4.14, "asymmetry": 0.33}}}, "ground_state": {"method": "r²SCAN", "program": "dft", "energy_above_hull_meV_per_atom": 0, "magnetic_order": "none"}, "notes_on_the_results": {"notes": ["By Löwdin's projections in the DFT code, As's p orbital along the axis of Vzz holds 1.48 electrons, and the two across it 1.00 each on average. These counts move charge from anions to cations, so they compare only between sites with like neighbours, and to about 0.03 electron. In our tests such counts followed large changes of a gradient, but not always those of about 10%.", "At Y and Se, a coarser mesh of k-points may change the gradient by up to a quarter, or by 0.04 × 10²¹ V/m² where it is small.", "The remaining notes are on the crystal's structure and ground state.", "The ground state's bands, in r²SCAN, touch or overlap only slightly, and that functional can close a real gap."]}, "run_times": {"this_property": ["r²SCAN single point with electric field gradients (12 atoms, 702 k-points): 2.1 min on 4 vCPUs (Intel Xeon).", "r²SCAN single point with electric field gradients on a coarser k-mesh as a check (12 atoms, 324 k-points): 24 s on 4 vCPUs (Intel Xeon).", "r²SCAN single point (12 atoms, 160 k-points): 19 s on 4 vCPUs (AMD EPYC).", "Together these used 11 vCPU-minutes."]}}